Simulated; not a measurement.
{"formula": "Rb2O", "space_group": "Fm-3m", "property": "Seebeck coefficient against doping and temperature", "of": {"carriers": "holes"}, "method": {"name": "Boltzmann equation at a constant relaxation time, on HSE06's bands with spin–orbit coupling, as our own script fitted them to its levels and r²SCAN's", "program": "The DFT code and BoltzTraP2 26.3.1", "known_error": "In our only tests with gaps over 1 eV in r²SCAN, on three oxides and TiCoSb, whose gaps reach 2.2 eV, it fell short of all 14 measured coefficients, typically by a third."}, "notes": ["BoltzTraP2 interpolated the bands from 75 k-points that symmetry leaves distinct, and misses further points near the edges by about 1 meV.", "Each mass is that of one parabolic band with as many holes and the same conductivity or Seebeck coefficient.", "While one sign of carrier conducts, the coefficient depends on how the relaxation time changes with energy, and not on its length. The second set of values has scattering in proportion to the density of states, which in doped crystals missed measurements by more, nearly always falling short, and sometimes had the wrong sign.", "Doping only moves the Fermi level in the static crystal's bands, which is crude at 10²¹ per cm³. Phonon drag and polarons are left out, and whether the crystal can be so doped or so heated isn't calculated.", "The remaining notes are on the crystal's structure and ground state.", "The gap in r²SCAN+rVV10 is typically 20 to 30% too narrow, by our tests."], "caution": "Some of these results are doubtful; see the notes after them.", "values": {"net_doping_per_cm3": [1e+18, 1e+19, 1e+20, 1e+21], "seebeck_coefficient_microvolt_per_K": {"300 K": [828, 630, 432, 239], "600 K": [896, 698, 499, 302], "900 K": [929, 730, 532, 334]}, "seebeck_coefficient_with_scattering_by_density_of_states_microvolt_per_K": {"300 K": [765, 567, 372, 195], "600 K": [863, 665, 467, 272], "900 K": [909, 710, 512, 315]}, "conductivity_over_relaxation_time_1e18_per_ohm_m_s": {"300 K": [0.0071, 0.071, 0.71, 7.0], "600 K": [0.0063, 0.063, 0.63, 6.3], "900 K": [0.0056, 0.056, 0.56, 5.5]}, "fermi_level_below_the_valence_band_top_eV": {"300 K": [-0.18, -0.12, -0.06, 0.01], "600 K": [-0.42, -0.3, -0.18, -0.06], "900 K": [-0.67, -0.5, -0.32, -0.13]}, "conductivity_mass_in_electron_masses": {"300 K": [4.0, 4.0, 4.0, 4.0], "600 K": [4.5, 4.5, 4.5, 4.5], "900 K": [5.1, 5.1, 5.1, 5.1]}, "seebeck_mass_in_electron_masses": {"300 K": [13, 13, 13, 13], "600 K": [11, 11, 11, 11], "900 K": [9.7, 9.7, 9.7, 9.6]}, "highest_power_factor_over_relaxation_time_1e10_W_per_m_K2_s": {"300 K": 40, "600 K": 57, "900 K": 61}, "doping_at_that_power_factor_per_cm3": {"300 K": 1e+21, "600 K": 1e+21, "900 K": 1e+21}, "seebeck_coefficient_at_that_power_factor_microvolt_per_K": {"300 K": 239, "600 K": 302, "900 K": 334}, "gap_of_these_bands_eV": 2.77}, "structure": {"cell": {"a": 6.691}, "sites": [["Rb", "8c", 0.25, 0.25, 0.25], ["O", "4a", 0, 0, 0]], "relaxed_in": "r²SCAN+rVV10", "starting_structure": "a measured one from the Crystallography Open Database"}, "ground_state": {"method": "r²SCAN+rVV10", "program": "dft", "energy_above_hull_meV_per_atom": 0, "magnetic_order": "none"}, "notes_on_the_results": {"notes": ["The bands are r²SCAN's, corrected by a fit to HSE06's own levels at 56 k-points. Near the edges the fit misses a point that is left out of it by about 1 meV, on average.", "The bands have a gap of 2.77 eV, against a gap of 1.90 eV in r²SCAN with spin–orbit coupling.", "Within 0.3 eV of their top, the valence bands have maxima at X (3 valleys, shared by 2 bands). Valleys with a barrier of under 15 meV between them count as one.", "The highest power factor is sought among the dopings of 10¹⁷ to 10²¹ per cm³ that give the coefficient the carriers' own sign, and leave the Fermi level within 0.5 eV of the gap. At 300, 600 and 900 K it is still rising at one of those limits."]}, "run_times": {"this_property": ["r²SCAN single point, 2 runs (3 atoms): 4 s (5×5×5 k-mesh) and 5 s (8×8×8 k-mesh) on 4 vCPUs (AMD EPYC).", "r²SCAN single point with band energies, 2 runs (3 atoms, 5×5×5 k-mesh): 4 s (bands at 47 k-points) and 4 s (bands at 11 k-points) on 4 vCPUs (AMD EPYC).", "r²SCAN+SOC single point with band energies, 4 runs (3 atoms, 5×5×5 k-mesh): from 6 s (bands at 10 k-points) to 9 s (bands at 72 k-points) on 4 vCPUs (AMD EPYC), summing to 28 s.", "Gaussian-process model of a hybrid's correction to the bands, 3 runs: 1 s each on 4 vCPUs (AMD EPYC), summing to 3 s.", "HSE06+SOC single point with band energies, 2 runs (3 atoms, 4×4×4 k-mesh, light settings): 14 s (bands at 20 k-points) and 16 s (bands at 28 k-points) on 16 vCPUs (AMD EPYC).", "BoltzTraP2, band interpolation and Boltzmann transport (3 atoms, 4 bands, 75 irreducible k-points): 5 s on 4 vCPUs (AMD EPYC).", "BoltzTraP2, band interpolation and search for valleys (3 atoms, 4 bands, 75 irreducible k-points): 3 s on 4 vCPUs (AMD EPYC).", "Together these used 12 vCPU-minutes."]}}